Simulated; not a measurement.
{"formula": "Ni14PtZn", "space_group": "Amm2", "property": "plasma frequency and Fermi velocity", "method": {"name": "r²SCAN", "program": "The DFT code and BoltzTraP2 26.3.1", "known_error": "In our tests on 28 metals, its plasma frequencies missed the measured ones by 13% in the median and were mostly too high, most of all in the magnets Fe and FeSn, at 1.7 and 2.6 times the measured."}, "notes": ["BoltzTraP2 interpolated the bands from 3848 irreducible k-points. The sums over the Fermi surface are at 300 K, without spin–orbit coupling. The plasma frequency is Drude's, unscreened. All electrons are taken to have one mean free path λ, which isn't calculated. Correlations that make electrons heavier are left out.", "These are the figures of the magnetic order that is given, and can change much with that order.", "The remaining notes are on the crystal's structure and ground state.", "r²SCAN can give a metal moments that are too large, or that the real one lacks, and can choose the wrong order."], "values": {"plasma_frequency_eV": 5.14, "rms_fermi_velocity_1e5_m_per_s": 3.22, "resistivity_times_mean_free_path_1e-16_ohm_m2": 8.28, "lowest_plasma_frequency_eV": 4.91, "highest_plasma_frequency_eV": 5.31, "resistivity_times_mean_free_path_along_best_axis_1e-16_ohm_m2": 8.01, "resistivity_times_mean_free_path_along_worst_axis_1e-16_ohm_m2": 8.86, "spin_polarisation_of_current_percent": 57}, "structure": {"cell": {"a": 8.169, "b": 4.993, "c": 8.668}, "sites": [["Ni", "2a", 0, 0, 0.0003], ["Ni", "2a", 0, 0, 0.5], ["Ni", "4c", 0.2447, 0, 0.1637], ["Ni", "4c", 0.2462, 0, 0.6655], ["Ni", "4d", 0, 0.2509, 0.749], ["Ni", "4e", 0.5, 0.2498, 0.0829], ["Ni", "8f", 0.2423, 0.2474, 0.9174], ["Pt", "2b", 0.5, 0, 0.3321], ["Zn", "2b", 0.5, 0, 0.8331]], "relaxed_in": "r²SCAN", "starting_structure": "a calculated one from the Alexandria database"}, "ground_state": {"method": "r²SCAN", "program": "dft", "energy_above_hull_meV_per_atom": 52, "magnetic_order": "ferromagnetic"}, "notes_on_the_results": {"notes": ["The plasma frequency is 5.31 eV along b, 5.19 along c and 4.91 along a, with a root mean square of 5.14.", "The resistivity times λ is 8.01 × 10⁻¹⁶ Ω m² along c, 8.02 along b and 8.86 along a, with a harmonic mean of 8.28.", "The mean plasma frequency is 4.56 eV for the majority spin and 2.37 eV for the minority spin, which add in squares. In these sums the two spins have 0.16 and 0.92 states per eV and atom, with root-mean-square velocities of 7.35 and 1.61 × 10⁵ m/s. With one relaxation time, the current's spin polarisation is 57%, in favour of the majority spin."]}, "run_times": {"this_property": ["r²SCAN single point with band energies, 33 runs (16 atoms, 1,296 k-points, spin-polarised): from 2.0 min (bands at 257 k-points) to 6.6 min (bands at 230 k-points) on 16 vCPUs, summing to 2.5 h.", "BoltzTraP2, band interpolation and Boltzmann transport, 4 runs (16 atoms): from 20 s (30 bands, 90 irreducible k-points) to 36 s (31 bands, 1,379 irreducible k-points) on 4 vCPUs (AMD EPYC), summing to 1.7 min.", "BoltzTraP2, band interpolation and Boltzmann transport (16 atoms, 31 bands, 3,848 irreducible k-points): 73 s on 32 vCPUs (AMD EPYC).", "Together these used 41 vCPU-hours."]}}